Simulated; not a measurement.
{"formula": "HfS2", "space_group": "R-3m", "property": "self-trapping of a carrier as a small polaron", "of": {"carrier": "electron"}, "method": {"name": "r²SCAN+rVV10 supercell at one k-point, searched from several distortions in PBEsol, with the carrier's self-interaction avoided by taking its energy from an orbital of the distorted, neutral cell and its forces from a run with a twentieth of it", "program": "VASP 6.6.1, with our DFT code for the permittivities", "known_error": "In 34 cases in oxides and halides, of which only three were free holes, it agreed with measurement on whether a carrier traps itself."}, "notes": ["A starting distortion around a single atom was calculated for Hf, and for no other element.", "The values leave out spin–orbit coupling.", "The remaining notes are on the crystal's structure and ground state.", "The gap in r²SCAN+rVV10 is typically 20 to 30% too narrow, by our tests."], "caution": "The crystal's structure or ground state is in some doubt; see the notes after the results.", "values": {"trapping_energy_eV": 0.0}, "structure": {"cell": {"a": 3.633, "c": 18.021}, "sites": [["Hf", "3a", 0, 0, 0], ["S", "6c", 0, 0, 0.2536]], "relaxed_in": "r²SCAN+rVV10", "starting_structure": "a calculated one from the Alexandria database"}, "ground_state": {"method": "r²SCAN+rVV10", "program": "our DFT code", "energy_above_hull_meV_per_atom": 7, "magnetic_order": "none"}, "notes_on_the_results": {"notes": ["The supercell has 48 atoms, and its images lie 10.3 Å apart. In that cell, at one mean-value k-point, away from Γ, VASP relaxed two starting distortions with PBEsol, in which none bound the electron, and then the likeliest of them with r²SCAN+rVV10. In r²SCAN+rVV10, at that k-point, the undistorted cell's lowest empty orbital is 84% on Hf and 16% on S, counting only what lies within spheres about the atoms, which would miss much of it if it is s-like.", "No self-trapped electron was found. From the likeliest starting structure it spread too far to count as localised in both functionals, even when the forces that it exerts on the atoms were artificially increased. So the trapping energy is given as 0. A large polaron, wider than the cell, isn't ruled out.", "The remaining notes are on the crystal's structure and ground state.", "The crystal lies 7 meV per atom above another structure of this formula, in space group P-3m1."]}, "run_times": {"this_property": ["Our DFT code, r²SCAN single point, 2 runs (3 atoms): 3 s (196 k-points) and 4 s (500 k-points) on 4 vCPUs (AMD EPYC).", "Our DFT code, r²SCAN single point with band energies, 2 runs (3 atoms, 196 k-points): 5 s (bands at 16 k-points) and 6 s (bands at 99 k-points) on 4 vCPUs (AMD EPYC).", "Our DFT code, r²SCAN DFPT Γ-point phonons, permittivity and Born charges with their ground state (3 atoms, 242 k-points, further k-points of its own for the field's response): 21 s on 4 vCPUs (AMD EPYC)."]}}